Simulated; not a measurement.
{"material": "amorphous In₂O₃", "defect": "interstitial O", "method": "These results are calculated by density functional theory, in the hybrid HSE06 unless a key names another functional. The film is modelled by 6 periodic cells, with no surface, which were chosen from 8 for a low energy and a wide gap. First the learned potential PET-MAD-S 1.6 quenched them from the melt at about 60 K/ps, with springs to keep hot anions from pairing. r²SCAN then aged each by keeping whichever of over 100 local disturbances lowered it, and r²SCAN+rVV10 relaxed it to zero stress. Plain r²SCAN then relaxed its atoms once more. Each site is a random hollow of a cell. The film only relaxes about the defect, and isn't melted or annealed with it. The search can move the defect by a bond or more, and to another place at each charge. Our plane-wave PAW DFT code relaxed each charge at fixed volume and spin, first in r²SCAN (500 eV) from distorted starts and from the neighbouring charges' structures, and then in HSE06 (450 eV) from the best of those, at the k-point (¼, ¼, ¼), with Γ too for the band edges. Spin–orbit coupling and zero-point motion are left out. Charged cells have Kumagai and Oba's correction, and vertical levels that of Gake et al., both in our own code, with the film's dielectric constants from perturbation theory in r²SCAN, at Γ in one to three of its cells. A carrier that is trapped away from the defect gets a point charge of its own, even in a neutral cell. Where such a neutral has one pair and no spin, the defect's point charge is shifted by the dipole of the ions' moves. With a distant carrier the correction is rough, and can be off by more than the error stated below.", "known_error": "In our tests, mostly on vacancies, H and main-group guests in oxides and nitrides, a site's thermodynamic level in HSE06 moved by 0.05 eV in VASP at the same structures (root mean square), by 0.2 in a cell four times as large, and by 0.2 with 60% more starts, which moved a mean of six sites by 0.1. Most hardly moved, and a few by 1 eV or more. Those starts moved HSE06's vertical levels by 0.4 eV, and formation energies in both HSE06 and r²SCAN by 0.2, apart from two sites in Si₃N₄. Where we compared them, HSE06's gaps of such cells lay from about 1.5 eV under measured ones (SiO₂ and AlN) to about 1 over (Nb₂O₅), so whether a level near an edge is in a real film's gap isn't settled.", "check_against_measurements": "In HSE06, eleven vertical levels in amorphous oxides were 0.9 eV from measured absorption, photoemission and detrapping energies (root mean square), which misses our bar of 0.6, though an absorption also has the attraction that these leave out. The error in a change was 1.2 eV, against 2.1 for predicting none. HSE06's thermodynamic levels in two silicate glasses failed against redox potentials in melts: under 80% of pairs were in order, and changes were worse than predicting none. A melt compensates each charge and these cells don't, and the errors follow the defect's charge, by about 1 eV for each unit.", "definitions": "A level is the Fermi level at which two relaxed charges are equal in energy, whatever barrier lies between them. A vertical level keeps the atoms of its first charge, and has no attraction between electron and hole. Each method's edges are its own highest filled and lowest empty levels of the same cell with nothing added. They can be tail states, and they and the film's own traps can lie on the miscoordinated atoms that a fast quench leaves. U is the level at which a charge gains an electron less that at which it loses one. It is given only at sites where every carrier is on or beside the defect, so its mean needn't be the difference of the mean levels. A carrier counts as spread if under about half of it lies in a sphere of 15 atoms' volume. So small a cell can't hold a shallow, hydrogen-like state. A state with no unpaired electron is spin-restricted. Some vertical levels' final states were also tried with two unpaired electrons, of parallel or opposed spins, and the lowest that is on or beside the defect counts. Each method has its own state of each charge, which is the lowest that it found before any correction, except that one with a spread carrier has to be 0.7 eV lower to count, and one with a carrier trapped elsewhere 0.5 eV. Charges that weren't tried can be lower, as the film itself can trap further carriers. A bond is any contact within 0.45 Å of the covalent radii's sum that no third atom bridges at over 80°. But two cations, or two anions, that have two N or O neighbours in common count as bonded only if they share a filled orbital near the gap. Formation energies have the Fermi level at the method's own valence edge, and exchange atoms with O₂ molecules. They leave out what the glass itself gained, where undoing the defect shows a gain. An atom's spin or share is that in its Voronoi cell. Where a state lists contacts between the film's cations, two that have an N or O neighbour in common appear only if they share a filled orbital near the gap. A real bond can be missing from that list.", "charges_tried": ["+1", "0", "−1", "−2"], "site": "1 of 6", "place_angstrom": [5.38, 6.1, 2.29], "the_host_cells_atoms_by_number_of_bonds_in_r2scan": {"In": {"5": 13, "6": 28, "7": 1}, "O": {"3": 12, "4": 51}}, "structure_before_relaxing_made_from_the_r2scan_host": {"lattice_angstrom": [[11.032, 0.12, -0.12], [0.121, 11.403, -0.137], [-0.122, -0.139, 10.785]], "positions_angstrom": {"In1": [1.84, 6.7, 9.29], "In2": [9.65, 4.87, 6.31], "In3": [7.88, 2.33, 7.94], "In4": [6.54, 10.0, 7.52], "In5": [6.27, 4.1, 5.9], "In6": [9.14, 10.82, 5.7], "In7": [10.49, 5.0, 2.98], "In8": [1.48, 9.78, 8.03], "In9": [4.71, 3.44, 9.56], "In10": [9.07, 2.32, 4.21], "In11": [7.63, 8.54, 10.56], "In12": [1.3, 7.07, 5.53], "In13": [3.9, 9.38, 10.35], "In14": [7.4, 5.58, 8.67], "In15": [5.98, 8.79, 2.44], "In16": [9.4, 11.39, 9.0], "In17": [10.43, 6.89, 0.0], "In18": [6.09, 0.4, -0.04], "In19": [8.51, 10.86, 2.52], "In20": [4.2, 5.75, 4.13], "In21": [5.63, 0.68, 4.68], "In22": [3.38, 11.33, 2.55], "In23": [8.11, 2.72, 0.98], "In24": [0.84, 10.87, 4.02], "In25": [10.73, 3.53, 9.24], "In26": [0.56, 1.65, 6.93], "In27": [2.47, 4.25, 6.71], "In28": [9.64, 7.98, 3.02], "In29": [0.61, 9.61, 0.47], "In30": [5.18, 3.11, 2.17], "In31": [4.46, 6.92, 7.6], "In32": [0.08, 1.75, 1.26], "In33": [7.37, 5.61, 2.56], "In34": [3.83, 9.44, 5.34], "In35": [2.07, 2.82, 3.87], "In36": [2.38, 7.63, 2.38], "In37": [2.73, 0.99, 10.05], "In38": [7.23, 7.51, 5.22], "In39": [3.84, 1.33, 7.13], "In40": [9.63, 8.28, 7.76], "In41": [2.28, 4.39, 0.65], "In42": [5.04, 6.34, 0.45], "O43": [11.32, 8.32, 9.04], "O44": [1.25, 2.34, 10.48], "O45": [8.19, 3.18, 5.94], "O46": [7.68, 1.35, 9.94], "O47": [2.03, 0.44, 7.96], "O48": [2.35, 4.81, 4.66], "O49": [10.49, 6.82, 6.45], "O50": [4.59, 5.3, 6.25], "O51": [3.22, 8.25, 8.75], "O52": [1.77, 9.74, 2.3], "O53": [2.76, 11.08, 4.61], "O54": [3.21, 3.07, 8.21], "O55": [5.43, 2.2, 6.05], "O56": [7.74, 0.29, 7.35], "O57": [4.25, 8.27, 1.21], "O58": [9.4, 1.28, 2.34], "O59": [3.17, 7.62, 4.33], "O60": [4.07, -0.02, 0.77], "O61": [2.27, 2.23, 5.83], "O62": [5.77, 9.8, 9.49], "O63": [5.76, 6.7, 9.25], "O64": [0.51, 6.91, 3.53], "O65": [2.31, 6.27, 7.27], "O66": [6.32, 3.76, 8.32], "O67": [4.71, 1.2, 9.24], "O68": [3.56, 5.47, -0.8], "O69": [9.75, 8.83, 0.98], "O70": [7.11, 10.25, 1.09], "O71": [8.75, 7.01, 9.4], "O72": [9.45, 6.16, 1.63], "O73": [8.15, 9.0, 6.35], "O74": [1.39, 7.55, 0.58], "O75": [6.29, 4.51, 0.84], "O76": [9.89, 3.36, 0.29], "O77": [3.86, 2.96, 0.55], "O78": [7.71, 0.51, 4.41], "O79": [5.44, 8.33, 6.4], "O80": [8.49, 3.82, 2.78], "O81": [10.48, 10.32, 7.35], "O82": [6.51, 1.6, 1.68], "O83": [0.45, 3.77, 7.38], "O84": [7.8, 9.0, 3.48], "O85": [1.85, 9.01, 6.16], "O86": [5.81, 4.33, 3.77], "O87": [10.61, 3.81, 4.65], "O88": [10.48, 0.92, 5.24], "O89": [7.49, 5.86, 6.55], "O90": [0.61, 5.17, 10.15], "O91": [10.02, 1.73, 8.23], "O92": [4.06, 1.83, 3.42], "O93": [5.01, 10.98, 6.34], "O94": [8.71, 6.36, 4.12], "O95": [8.34, 9.6, 8.96], "O96": [6.86, 7.3, 1.11], "O97": [2.03, 10.34, 10.03], "O98": [5.9, 6.99, 3.65], "O99": [10.11, 9.96, 3.85], "O100": [1.35, 1.07, 2.79], "O101": [1.04, 3.75, 2.24], "O102": [5.05, 10.3, 3.54], "O103": [3.52, 5.69, 2.01], "O104": [8.98, 4.29, 8.34], "O105": [10.66, 11.5, -0.05], "O106": [5.38, 6.1, 2.29]}}, "gap_in_hse06_ev": 2.2, "gap_in_r2scan_ev": 1.18, "levels": [{"charges": "+1/0", "above_valence_edge_in_hse06_ev": 0.23, "below_conduction_edge_in_hse06_ev": 1.96, "above_valence_edge_in_r2scan_ev": -0.03}, {"charges": "0/−1", "above_valence_edge_in_hse06_ev": 2.55, "below_conduction_edge_in_hse06_ev": -0.36, "above_valence_edge_in_r2scan_ev": 1.55, "notes_on_hse06": ["Here it lies above the conduction edge, so charge −1 is at best metastable."]}, {"charges": "−1/−2", "above_valence_edge_in_hse06_ev": 1.65, "below_conduction_edge_in_hse06_ev": 0.54, "above_valence_edge_in_r2scan_ev": 0.98}, {"charges": "0/−2", "above_valence_edge_in_hse06_ev": 2.1, "below_conduction_edge_in_hse06_ev": 0.09, "above_valence_edge_in_r2scan_ev": 1.26}], "vertical_levels": [{"from_charge": "+1", "to_charge": "0", "above_valence_edge_in_hse06_ev": 2.47, "below_conduction_edge_in_hse06_ev": -0.27, "notes_on_hse06": ["Here it lies within the conduction band."]}, {"from_charge": "−1", "to_charge": "0", "above_valence_edge_in_hse06_ev": 0.09, "below_conduction_edge_in_hse06_ev": 2.11}, {"from_charge": "−2", "to_charge": "−1", "above_valence_edge_in_hse06_ev": 0.38, "below_conduction_edge_in_hse06_ev": 1.81}], "u_by_charge_in_hse06_ev": {"0": 2.32, "−1": -0.9}, "states_in_hse06": [{"charge": "+1", "unpaired_electrons": 1, "carriers": "on or beside the defect", "lowest_of_the_charges_tried_at_fermi_levels": "below 0.23 eV", "formation_energy_in_hse06_ev": 0.16, "formation_energy_in_r2scan_ev": 0.31, "correction_included_in_hse06_ev": 0.17, "bonds_of_the_added_O": "O at 1.45, In at 2.20, In at 2.28 Å", "O_atoms_that_moved_over_1.2_angstrom_and_may_have_moved_the_defect": 2, "new_bonds_between_anions": ["O80–O106 at 1.45 Å"], "atoms_with_most_spin": [{"atom": "O103", "spin": 0.51, "from_the_added_atom_angstrom": 4.2, "bonds": "In at 2.25, In at 2.26, In at 2.35, In at 2.37 Å"}, {"atom": "O86", "spin": 0.45, "from_the_added_atom_angstrom": 2.8, "bonds": "In at 2.05, In at 2.08, In at 2.12 Å"}], "other_minima": [{"uncorrected_energy_over_this_in_hse06_ev": -0.37, "unpaired_electrons": 1, "carriers": "some trapped elsewhere in the film"}, {"uncorrected_energy_over_this_in_hse06_ev": -0.13, "unpaired_electrons": 1, "carriers": "some trapped elsewhere in the film"}], "unpaired_electrons_tried_in_either_method": [1, 3], "starts": {"HSE06": 3, "r²SCAN": 26}, "largest_force_ev_per_angstrom": 0.02, "relaxed_positions_of_atoms_that_moved_over_0.15_angstrom": {"In7": [11.12, 5.28, 3.28], "In9": [4.62, 3.46, 9.43], "In12": [1.29, 7.16, 5.66], "In17": [10.41, 6.74, 0.12], "In19": [8.4, 11.0, 2.52], "In20": [4.08, 5.9, 4.19], "In22": [3.42, 11.19, 2.5], "In24": [0.8, 10.98, 3.91], "In27": [2.32, 4.31, 6.66], "In33": [7.6, 5.77, 2.46], "In35": [2.36, 2.68, 3.71], "In36": [2.35, 7.79, 2.37], "O48": [1.91, 5.28, 4.82], "O58": [9.34, 1.44, 2.38], "O59": [3.24, 7.78, 4.24], "O61": [2.23, 2.36, 5.71], "O64": [0.53, 7.25, 3.58], "O72": [9.67, 5.92, 1.82], "O75": [6.39, 4.58, 0.97], "O80": [7.82, 3.74, 3.16], "O85": [1.99, 8.99, 6.26], "O86": [3.83, 4.13, 3.21], "O87": [10.33, 3.97, 4.61], "O92": [4.22, 1.56, 3.33], "O94": [8.7, 6.54, 4.12], "O98": [5.94, 6.77, 3.6], "O99": [10.05, 10.11, 3.76], "O103": [3.38, 5.83, 1.93], "O106": [6.49, 3.7, 3.76]}}, {"charge": "0", "unpaired_electrons": 0, "carriers": "on or beside the defect", "lowest_of_the_charges_tried_at_fermi_levels": "above 0.23 eV and below 2.10 eV", "formation_energy_in_hse06_ev": 0.39, "formation_energy_in_r2scan_ev": 0.27, "bonds_of_the_added_O": "O at 1.44, In at 2.21, In at 2.21, In at 2.26 Å", "O_atoms_that_moved_over_1.2_angstrom_and_may_have_moved_the_defect": 1, "new_bonds_between_anions": ["O75–O106 at 1.44 Å"], "other_minima": [{"uncorrected_energy_over_this_in_hse06_ev": 0.7, "unpaired_electrons": 0}], "unpaired_electrons_tried_in_either_method": [0, 2], "starts": {"HSE06": 3, "r²SCAN": 29}, "largest_force_ev_per_angstrom": 0.027, "relaxed_positions_of_atoms_that_moved_over_0.15_angstrom": {"In42": [4.95, 6.5, 0.42], "O66": [6.32, 3.7, 8.14], "O75": [6.73, 4.21, -0.07], "O106": [6.12, 4.75, 1.12]}}, {"charge": "−1", "unpaired_electrons": 1, "carriers": "on or beside the defect", "formation_energy_in_hse06_ev": 2.94, "formation_energy_in_r2scan_ev": 1.82, "correction_included_in_hse06_ev": 0.05, "bonds_of_the_added_O": "In at 2.09, In at 2.09, In at 2.13 Å", "O_atoms_that_moved_over_1.2_angstrom_and_may_have_moved_the_defect": 2, "atoms_with_most_spin": [{"atom": "O75", "spin": 0.59, "from_the_added_atom_angstrom": 2.1, "bonds": "In at 2.18, In at 2.21, In at 2.28 Å"}, {"atom": "O106", "spin": 0.37}], "other_minima": [{"uncorrected_energy_over_this_in_hse06_ev": 0.23, "unpaired_electrons": 1}], "unpaired_electrons_tried_in_either_method": [1], "starts": {"HSE06": 2, "r²SCAN": 25}, "largest_force_ev_per_angstrom": 0.033, "relaxed_positions_of_atoms_that_moved_over_0.15_angstrom": {"In14": [7.38, 5.46, 8.77], "In23": [8.1, 2.82, 0.83], "O66": [6.3, 3.67, 8.04], "O75": [6.87, 4.17, -0.36], "O103": [3.38, 5.79, 2.05], "O106": [5.97, 4.85, 1.35]}}, {"charge": "−2", "unpaired_electrons": 0, "lowest_of_the_charges_tried_at_fermi_levels": "above 2.10 eV", "formation_energy_in_hse06_ev": 4.6, "formation_energy_in_r2scan_ev": 2.8, "correction_included_in_hse06_ev": 0.17, "bonds_of_the_added_O": "In at 2.11, In at 2.16, In at 2.20, In at 2.31 Å", "O_atoms_that_moved_over_1.2_angstrom_and_may_have_moved_the_defect": 2, "other_minima": [{"uncorrected_energy_over_this_in_hse06_ev": 0.49, "unpaired_electrons": 0}], "unpaired_electrons_tried_in_either_method": [0], "starts": {"HSE06": 2, "r²SCAN": 13}, "largest_force_ev_per_angstrom": 0.027, "relaxed_positions_of_atoms_that_moved_over_0.15_angstrom": {"In7": [10.35, 5.11, 3.0], "In20": [4.05, 5.61, 3.98], "In21": [5.8, 0.51, 4.89], "In23": [7.92, 3.05, 0.72], "In24": [0.69, 11.11, 3.76], "In30": [5.13, 2.93, 2.33], "In35": [1.73, 3.08, 3.94], "In36": [2.33, 7.8, 2.4], "In41": [2.44, 4.34, 0.95], "O48": [2.03, 5.09, 4.88], "O51": [3.28, 8.18, 8.91], "O52": [1.7, 9.87, 2.19], "O53": [2.57, 10.93, 4.57], "O55": [5.62, 2.14, 6.25], "O57": [4.25, 8.43, 1.21], "O58": [9.78, 1.03, 2.58], "O65": [2.33, 6.24, 7.44], "O76": [9.81, 3.26, 0.16], "O82": [6.64, 1.71, 1.55], "O85": [2.01, 8.82, 6.36], "O86": [3.38, 3.8, 2.96], "O92": [4.56, 1.39, 3.56], "O100": [1.52, 1.26, 2.73], "O101": [0.76, 3.86, 2.16], "O102": [5.03, 10.11, 3.7], "O103": [3.46, 6.06, 1.9], "O106": [5.94, 4.3, 3.78]}}]}